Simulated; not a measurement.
{"material": "amorphous Al₀.₉In₀.₁O₁.₅ on GaN", "family": "amorphous insulators on GaN and silicon carbide", "design": {"channel": "GaN", "host": "Al", "guest": "In", "share": 0.1, "nitrogen": 0}, "what": "one periodic stack of amorphous Al₀.₉In₀.₁O₁.₅ and GaN(0001), with two interfaces", "formula": "Al45Ga120In5H18N120O84", "method": "Quenched from the melt with the learned potential PET-MAD, and partly relaxed in r²SCAN with the channel's inner planes held. The barriers use this stack's line-up, HSE06 edges for the channel, and dielectric-dependent PBE0 edges for the vibrating glass. The channel is two mirrored halves, whose backs are capped with hydrogen and face each other across a gap.", "check_against_measurements": {"summary": "Barriers for holes were compared with 18 photoemission values from three groups, mostly of simple oxides on GaN. A change of insulator within one group's values was 0.63 eV off, against 1.03 eV for predicting no change, but among the metal oxides alone it was hardly better than predicting no change. Barriers for electrons failed the same check (1.6 eV off, no better than no change), and oxynitrides, the interface's own dipole and the other properties are unchecked.", "properties": {"barrier for holes": {"bar": "missed, with an error in a change of 0.63 eV, where 0.5 was allowed and predicting no change gives 1.03", "least_change_taken_as_resolved": "0.65 eV"}}, "failed": {"barrier for electrons": "an error in a change of 1.63 eV, against a bar of 0.50 and 1.60 for predicting no change"}}, "known_limit": "Against 12 measured cases on GaN and SiC, ten of this method's conduction edges were within about 0.8 eV, as often high as low. MgO's was about 3 eV too low, and that of an oxide of Al and Ti 1.5 eV too high. So a change in the barrier for electrons between insulators was no better than predicting none.", "caveats": ["By our own rule, a cell is partly crystallised if its cations' strongest Bragg peak is over half a perfect crystal's. Glassy ones have 0.15 to 0.4 of it, and some lie between.", "The hybrid's gaps of these glasses can miss those of real films by about 2 eV either way. Silica's is 9.9 eV against a measured 8.9 (Afanas'ev and Stesmans, 2000), and MgO's barriers on GaN are 2.3 eV for holes and 0.1 for electrons, against a measured 1.2 and 2.8 (Supardan and colleagues, 2019)."], "against_photoemission": "This very pair wasn't compared. In the check's Al₂O₃ on GaN, the insulator's conduction edge over the channel's valence edge is 0.13 eV above the median of 3 series of measurements (whose values span 0.8 eV), and the barrier for holes is within 0.1 eV of the median of 2 series of measurements (whose values span 0.8 eV). This design may miss by another amount.", "quench_ps": 13.8, "partly_crystallised": false, "strongest_bragg_peak_of_the_cations": 0.227, "barriers_ev": {"electrons": 1.791, "holes": 1.105}, "r2scan_gap_at_one_k_point_ev": 1.863, "largest_force_left_ev_angstrom": 0.112, "structure_from_learned_potential": {"lattice_angstrom": [[9.567, 5.524, 0.0], [-9.567, 5.524, 0.0], [0.0, 0.0, 45.513]], "sites_fractional": [["Ga", 0.0121, 0.5055, 0.6175], ["Ga", 0.1681, 0.8379, 0.6154], ["Ga", 0.9972, 0.0014, 0.6134], ["Ga", 0.1725, 0.3342, 0.6163], ["Ga", 0.3389, 0.6752, 0.6163], ["Ga", 0.3348, 0.1691, 0.6144], ["Ga", 0.5037, 0.5033, 0.6172], ["Ga", 0.6673, 0.8364, 0.6122], ["Ga", 0.5083, 0.0061, 0.6164], ["Ga", 0.6684, 0.3389, 0.6173], ["Ga", 0.834, 0.6662, 0.6153], ["Ga", 0.8355, 0.1757, 0.6174], ["N", 0.1712, 0.6729, 0.6022], ["N", 0.3386, 0.0028, 0.6028], ["N", 0.1666, 0.1656, 0.6009], ["N", 0.338, 0.5065, 0.6035], ["N", 0.5015, 0.8389, 0.6009], ["N", 0.5014, 0.337, 0.602], ["N", 0.667, 0.6666, 0.6012], ["N", 0.8326, 0.0085, 0.6013], ["N", 0.6701, 0.1738, 0.6022], ["N", 0.8411, 0.502, 0.6036], ["N", 0.0001, 0.834, 0.6018], ["N", 0.0062, 0.3368, 0.6031], ["Ga", 0.167, 0.667, 0.5594], ["Ga", 0.3345, 0.0003, 0.5594], ["Ga", 0.1667, 0.1669, 0.5586], ["Ga", 0.3343, 0.501, 0.5599], ["Ga", 0.4994, 0.834, 0.5586], ["Ga", 0.5007, 0.3342, 0.5593], ["Ga", 0.6661, 0.6656, 0.5588], ["Ga", 0.8333, 0.0021, 0.5587], ["Ga", 0.6673, 0.1677, 0.5596], ["Ga", 0.8345, 0.4997, 0.56], ["Ga", 0.9999, 0.833, 0.5589], ["Ga", 0.0006, 0.3335, 0.5598], ["N", 0.0, 0.5, 0.5454], ["N", 0.1667, 0.8333, 0.5454], ["N", 0.0, 0.0, 0.5454], ["N", 0.1667, 0.3333, 0.5454], ["N", 0.3333, 0.6667, 0.5454], ["N", 0.3333, 0.1667, 0.5454], ["N", 0.5, 0.5, 0.5454], ["N", 0.6667, 0.8333, 0.5454], ["N", 0.5, 0.0, 0.5454], ["N", 0.6667, 0.3333, 0.5454], ["N", 0.8333, 0.6667, 0.5454], ["N", 0.8333, 0.1667, 0.5454], ["Ga", 0.0, 0.5, 0.5023], ["Ga", 0.1667, 0.8333, 0.5023], ["Ga", 0.0, 0.0, 0.5023], ["Ga", 0.1667, 0.3333, 0.5023], ["Ga", 0.3333, 0.6667, 0.5023], ["Ga", 0.3333, 0.1667, 0.5023], ["Ga", 0.5, 0.5, 0.5023], ["Ga", 0.6667, 0.8333, 0.5023], ["Ga", 0.5, 0.0, 0.5023], ["Ga", 0.6667, 0.3333, 0.5023], ["Ga", 0.8333, 0.6667, 0.5023], ["Ga", 0.8333, 0.1667, 0.5023], ["N", 0.1667, 0.6667, 0.4883], ["N", 0.3333, 1.0, 0.4883], ["N", 0.1667, 0.1667, 0.4883], ["N", 0.3333, 0.5, 0.4883], ["N", 0.5, 0.8333, 0.4883], ["N", 0.5, 0.3333, 0.4883], ["N", 0.6667, 0.6667, 0.4883], ["N", 0.8333, 1.0, 0.4883], ["N", 0.6667, 0.1667, 0.4883], ["N", 0.8333, 0.5, 0.4883], ["N", 0.0, 0.8333, 0.4883], ["N", 1.0, 0.3333, 0.4883], ["Ga", 0.1667, 0.6667, 0.4453], ["Ga", 0.3333, 1.0, 0.4453], ["Ga", 0.1667, 0.1667, 0.4453], ["Ga", 0.3333, 0.5, 0.4453], ["Ga", 0.5, 0.8333, 0.4453], ["Ga", 0.5, 0.3333, 0.4453], ["Ga", 0.6667, 0.6667, 0.4453], ["Ga", 0.8333, 1.0, 0.4453], ["Ga", 0.6667, 0.1667, 0.4453], ["Ga", 0.8333, 0.5, 0.4453], ["Ga", 0.0, 0.8333, 0.4453], ["Ga", 1.0, 0.3333, 0.4453], ["N", 0.0, 0.5, 0.4312], ["N", 0.1667, 0.8333, 0.4312], ["N", 0.0, 0.0, 0.4312], ["N", 0.1667, 0.3333, 0.4312], ["N", 0.3333, 0.6667, 0.4312], ["N", 0.3333, 0.1667, 0.4312], ["N", 0.5, 0.5, 0.4312], ["N", 0.6667, 0.8333, 0.4312], ["N", 0.5, 0.0, 0.4312], ["N", 0.6667, 0.3333, 0.4312], ["N", 0.8333, 0.6667, 0.4312], ["N", 0.8333, 0.1667, 0.4312], ["Ga", 0.0, 0.5, 0.3882], ["Ga", 0.1667, 0.8333, 0.3882], ["Ga", 0.0, 0.0, 0.3882], ["Ga", 0.1667, 0.3333, 0.3882], ["Ga", 0.3333, 0.6667, 0.3882], ["Ga", 0.3333, 0.1667, 0.3882], ["Ga", 0.5, 0.5, 0.3882], ["Ga", 0.6667, 0.8333, 0.3882], ["Ga", 0.5, 0.0, 0.3882], ["Ga", 0.6667, 0.3333, 0.3882], ["Ga", 0.8333, 0.6667, 0.3882], ["Ga", 0.8333, 0.1667, 0.3882], ["N", 0.1667, 0.6667, 0.3742], ["N", 0.3333, 1.0, 0.3742], ["N", 0.1667, 0.1667, 0.3742], ["N", 0.3333, 0.5, 0.3742], ["N", 0.5, 0.8333, 0.3742], ["N", 0.5, 0.3333, 0.3742], ["N", 0.6667, 0.6667, 0.3742], ["N", 0.8333, 1.0, 0.3742], ["N", 0.6667, 0.1667, 0.3742], ["N", 0.8333, 0.5, 0.3742], ["N", 0.0, 0.8333, 0.3742], ["N", 1.0, 0.3333, 0.3742], ["H", 0.3333, 1.0, 0.3517], ["H", 0.1667, 0.1667, 0.3517], ["H", 0.3333, 0.5, 0.3517], ["H", 0.5, 0.8333, 0.3517], ["H", 0.6667, 0.6667, 0.3517], ["H", 0.6667, 0.1667, 0.3517], ["H", 0.8333, 0.5, 0.3517], ["H", 0.0, 0.8333, 0.3517], ["H", 1.0, 0.3333, 0.3517], ["Ga", 0.9946, 0.4917, 0.0001], ["Ga", 0.1629, 0.8277, 0.9996], ["Ga", 0.9999, 0.9998, 0.0006], ["Ga", 0.1641, 0.3245, 0.0031], ["Ga", 0.3272, 0.6604, 0.9993], ["Ga", 0.3312, 0.1593, 0.0005], ["Ga", 0.4963, 0.4901, 0.0015], ["Ga", 0.6641, 0.8234, 0.002], ["Ga", 0.496, 0.9931, 0.9992], ["Ga", 0.6655, 0.328, 0.997], ["Ga", 0.8282, 0.6624, 0.0009], ["Ga", 0.829, 0.1571, 0.9982], ["N", 0.1606, 0.6599, 0.0139], ["N", 0.331, 0.9929, 0.0139], ["N", 0.1675, 0.1612, 0.0157], ["N", 0.3315, 0.4962, 0.0142], ["N", 0.4956, 0.8262, 0.0134], ["N", 0.4998, 0.3245, 0.0139], ["N", 0.6619, 0.6577, 0.0157], ["N", 0.83, 0.9936, 0.0142], ["N", 0.6638, 0.1615, 0.0124], ["N", 0.8297, 0.4947, 0.0129], ["N", 0.9965, 0.8295, 0.0138], ["N", 0.9939, 0.3246, 0.0142], ["Ga", 0.166, 0.666, 0.0568], ["Ga", 0.3332, 0.9991, 0.0568], ["Ga", 0.1671, 0.1657, 0.0579], ["Ga", 0.3337, 0.5004, 0.0572], ["Ga", 0.499, 0.8325, 0.0568], ["Ga", 0.5006, 0.3319, 0.0568], ["Ga", 0.6664, 0.6657, 0.0579], ["Ga", 0.8334, 0.9999, 0.057], ["Ga", 0.6665, 0.1664, 0.056], ["Ga", 0.8325, 0.4989, 0.0565], ["Ga", 0.9999, 0.8331, 0.0568], ["Ga", 0.9986, 0.332, 0.0571], ["N", 0.0, 0.5, 0.0711], ["N", 0.1667, 0.8333, 0.0711], ["N", 0.0, 0.0, 0.0711], ["N", 0.1667, 0.3333, 0.0711], ["N", 0.3333, 0.6667, 0.0711], ["N", 0.3333, 0.1667, 0.0711], ["N", 0.5, 0.5, 0.0711], ["N", 0.6667, 0.8333, 0.0711], ["N", 0.5, 0.0, 0.0711], ["N", 0.6667, 0.3333, 0.0711], ["N", 0.8333, 0.6667, 0.0711], ["N", 0.8333, 0.1667, 0.0711], ["Ga", 0.0, 0.5, 0.1141], ["Ga", 0.1667, 0.8333, 0.1141], ["Ga", 0.0, 0.0, 0.1141], ["Ga", 0.1667, 0.3333, 0.1141], ["Ga", 0.3333, 0.6667, 0.1141], ["Ga", 0.3333, 0.1667, 0.1141], ["Ga", 0.5, 0.5, 0.1141], ["Ga", 0.6667, 0.8333, 0.1141], ["Ga", 0.5, 0.0, 0.1141], ["Ga", 0.6667, 0.3333, 0.1141], ["Ga", 0.8333, 0.6667, 0.1141], ["Ga", 0.8333, 0.1667, 0.1141], ["N", 0.1667, 0.6667, 0.1282], ["N", 0.3333, 1.0, 0.1282], ["N", 0.1667, 0.1667, 0.1282], ["N", 0.3333, 0.5, 0.1282], ["N", 0.5, 0.8333, 0.1282], ["N", 0.5, 0.3333, 0.1282], ["N", 0.6667, 0.6667, 0.1282], ["N", 0.8333, 1.0, 0.1282], ["N", 0.6667, 0.1667, 0.1282], ["N", 0.8333, 0.5, 0.1282], ["N", 0.0, 0.8333, 0.1282], ["N", 1.0, 0.3333, 0.1282], ["Ga", 0.1667, 0.6667, 0.1712], ["Ga", 0.3333, 1.0, 0.1712], ["Ga", 0.1667, 0.1667, 0.1712], ["Ga", 0.3333, 0.5, 0.1712], ["Ga", 0.5, 0.8333, 0.1712], ["Ga", 0.5, 0.3333, 0.1712], ["Ga", 0.6667, 0.6667, 0.1712], ["Ga", 0.8333, 1.0, 0.1712], ["Ga", 0.6667, 0.1667, 0.1712], ["Ga", 0.8333, 0.5, 0.1712], ["Ga", 0.0, 0.8333, 0.1712], ["Ga", 1.0, 0.3333, 0.1712], ["N", 0.0, 0.5, 0.1853], ["N", 0.1667, 0.8333, 0.1853], ["N", 0.0, 0.0, 0.1853], ["N", 0.1667, 0.3333, 0.1853], ["N", 0.3333, 0.6667, 0.1853], ["N", 0.3333, 0.1667, 0.1853], ["N", 0.5, 0.5, 0.1853], ["N", 0.6667, 0.8333, 0.1853], ["N", 0.5, 0.0, 0.1853], ["N", 0.6667, 0.3333, 0.1853], ["N", 0.8333, 0.6667, 0.1853], ["N", 0.8333, 0.1667, 0.1853], ["Ga", 0.0, 0.5, 0.2283], ["Ga", 0.1667, 0.8333, 0.2283], ["Ga", 0.0, 0.0, 0.2283], ["Ga", 0.1667, 0.3333, 0.2283], ["Ga", 0.3333, 0.6667, 0.2283], ["Ga", 0.3333, 0.1667, 0.2283], ["Ga", 0.5, 0.5, 0.2283], ["Ga", 0.6667, 0.8333, 0.2283], ["Ga", 0.5, 0.0, 0.2283], ["Ga", 0.6667, 0.3333, 0.2283], ["Ga", 0.8333, 0.6667, 0.2283], ["Ga", 0.8333, 0.1667, 0.2283], ["N", 0.1667, 0.6667, 0.2423], ["N", 0.3333, 1.0, 0.2423], ["N", 0.1667, 0.1667, 0.2423], ["N", 0.3333, 0.5, 0.2423], ["N", 0.5, 0.8333, 0.2423], ["N", 0.5, 0.3333, 0.2423], ["N", 0.6667, 0.6667, 0.2423], ["N", 0.8333, 1.0, 0.2423], ["N", 0.6667, 0.1667, 0.2423], ["N", 0.8333, 0.5, 0.2423], ["N", 0.0, 0.8333, 0.2423], ["N", 1.0, 0.3333, 0.2423], ["H", 0.3333, 1.0, 0.2647], ["H", 0.1667, 0.1667, 0.2647], ["H", 0.3333, 0.5, 0.2647], ["H", 0.5, 0.8333, 0.2647], ["H", 0.6667, 0.6667, 0.2647], ["H", 0.6667, 0.1667, 0.2647], ["H", 0.8333, 0.5, 0.2647], ["H", 0.0, 0.8333, 0.2647], ["H", 1.0, 0.3333, 0.2647], ["O", 0.3905, 0.707, 0.8549], ["O", 0.0768, 0.1316, 0.7489], ["O", 0.7525, 0.6042, 0.8541], ["O", 0.0648, 0.1953, 0.9121], ["Al", 0.316, 0.9086, 0.7275], ["Al", 0.5006, 0.2288, 0.8014], ["Al", 0.9005, 0.1557, 0.9251], ["O", 0.9575, 0.001, 0.8626], ["Al", 0.2131, 0.9192, 0.7902], ["Al", 0.479, 0.3691, 0.7384], ["Al", 0.7316, 0.5461, 0.8192], ["O", 0.5539, 0.4186, 0.8087], ["Al", 0.6638, 0.1934, 0.6744], ["Al", 0.5951, 0.1567, 0.7503], ["Al", 0.5543, 0.8403, 0.8402], ["O", 0.7316, 0.291, 0.8631], ["O", 0.3041, 0.0968, 0.8017], ["Al", 0.7792, 0.612, 0.8905], ["O", 0.3589, 0.4846, 0.8698], ["O", 0.5561, 0.8304, 0.7079], ["Al", 0.0759, 0.9797, 0.7368], ["O", 0.7993, 0.664, 0.655], ["O", 0.1136, 0.0307, 0.6988], ["Al", 0.9951, 0.0858, 0.6842], ["Al", 0.747, 0.8241, 0.7255], ["Al", 0.0435, 0.2243, 0.7796], ["In", 0.2884, 0.8268, 0.8578], ["O", 0.7646, 0.3047, 0.7556], ["O", 0.1548, 0.3132, 0.9626], ["O", 0.9065, 0.8358, 0.7434], ["Al", 0.7522, 0.132, 0.8123], ["O", 0.2588, 0.8146, 0.811], ["O", 0.203, 0.194, 0.8623], ["Al", 0.1421, 0.4531, 0.948], ["O", 0.1576, 0.8328, 0.9593], ["O", 0.3645, 0.0316, 0.7006], ["Al", 0.1096, 0.0204, 0.8796], ["O", 0.9854, 0.4531, 0.9589], ["O", 0.1722, 0.8415, 0.6567], ["O", 0.8834, 0.2949, 0.9098], ["Al", 0.9776, 0.3639, 0.6798], ["Al", 0.5016, 0.8201, 0.7443], ["O", 0.7639, 0.6899, 0.793], ["O", 0.8426, 0.5267, 0.911], ["Al", 0.5054, 0.641, 0.8837], ["Al", 0.7744, 0.4068, 0.7251], ["O", 0.0783, 0.1567, 0.8098], ["Al", 0.289, 0.1268, 0.8394], ["O", 0.9002, 0.434, 0.6999], ["O", 0.8057, 0.1223, 0.9583], ["O", 0.1977, 0.495, 0.9117], ["O", 0.7038, 0.6908, 0.6995], ["O", 0.8136, 0.6766, 0.9602], ["Al", 0.5613, 0.1556, 0.8678], ["O", 0.6164, 0.5877, 0.9076], ["O", 0.8389, 0.956, 0.6994], ["O", 0.4418, 0.4688, 0.7618], ["O", 0.3294, 0.3227, 0.7109], ["O", 0.6566, 0.3365, 0.6575], ["Al", 0.0737, 0.6512, 0.812], ["Al", 0.2383, 0.0074, 0.6769], ["Al", 0.4544, 0.5081, 0.7991], ["O", 0.9525, 0.9738, 0.6527], ["Al", 0.3057, 0.6767, 0.9207], ["O", 0.539, 0.6818, 0.8129], ["O", 0.4981, 0.4708, 0.6589], ["O", 0.8686, 0.5534, 0.7513], ["O", 0.5209, 0.4866, 0.9616], ["O", 0.3181, 0.308, 0.917], ["O", 0.1479, 0.3771, 0.7564], ["O", 0.0812, 0.5252, 0.6571], ["O", 0.2308, 0.7479, 0.7095], ["Al", 0.2327, 0.539, 0.7753], ["O", 0.6135, 0.1545, 0.7973], ["O", 0.4683, 0.2021, 0.8429], ["Al", 0.1667, 0.2885, 0.7271], ["O", 0.9019, 0.2488, 0.7899], ["O", 0.6646, 0.8359, 0.7574], ["O", 0.1912, 0.3148, 0.6555], ["O", 0.1576, 0.0134, 0.9156], ["O", 0.8778, 0.7974, 0.9006], ["Al", 0.7941, 0.8185, 0.6703], ["In", 0.6149, 0.9261, 0.9365], ["Al", 0.5275, 0.8524, 0.6719], ["O", 0.4893, 0.1506, 0.9047], ["Al", 0.8084, 0.8938, 0.8825], ["O", 0.0376, 0.2551, 0.6992], ["O", 0.6508, 0.7913, 0.9617], ["O", 0.6477, 0.7918, 0.8661], ["Al", 0.1974, 0.7011, 0.6736], ["O", 0.6886, 0.9444, 0.8122], ["O", 0.8563, 0.1619, 0.8454], ["Al", 0.6467, 0.6425, 0.9457], ["O", 0.5214, 0.9802, 0.8561], ["O", 0.8679, 0.511, 0.8097], ["O", 0.0357, 0.7805, 0.7938], ["In", 0.3278, 0.9834, 0.9309], ["O", 0.199, 0.9604, 0.8573], ["O", 0.1993, 0.9357, 0.751], ["Al", 0.8394, 0.4012, 0.9333], ["O", 0.4751, 0.9667, 0.7486], ["Al", 0.8914, 0.3037, 0.8695], ["Al", 0.0268, 0.1716, 0.8446], ["In", 0.9912, 0.8382, 0.94], ["O", 0.5577, 0.0194, 0.6569], ["O", 0.8391, 0.2231, 0.6579], ["O", 0.4805, 0.7306, 0.9142], ["Al", 0.8961, 0.7049, 0.7684], ["O", 0.3271, 0.1584, 0.9595], ["O", 0.4773, 0.9669, 0.9583], ["O", 0.3608, 0.6839, 0.7594], ["O", 0.4938, 0.2407, 0.7594], ["O", 0.0233, 0.0251, 0.9605], ["Al", 0.2444, 0.5294, 0.8458], ["O", 0.6521, 0.8234, 0.6525], ["O", 0.6485, 0.1977, 0.7116], ["In", 0.5002, 0.3203, 0.9315], ["O", 0.6809, 0.3351, 0.9554], ["O", 0.2803, 0.4835, 0.8093], ["O", 0.3178, 0.1627, 0.6552], ["Al", 0.6615, 0.53, 0.6798], ["O", 0.1244, 0.6017, 0.8454], ["O", 0.2771, 0.625, 0.9595], ["O", 0.3585, 0.7303, 0.6562], ["O", 0.2747, 0.8037, 0.9052], ["O", 0.7796, 0.9978, 0.9077], ["O", 0.0872, 0.3494, 0.8619], ["Al", 0.6864, 0.7978, 0.794], ["Al", 0.8958, 0.4258, 0.7786], ["Al", 0.219, 0.3466, 0.8909], ["O", 0.0803, 0.5435, 0.7835], ["Al", 0.1772, 0.1724, 0.9398], ["Al", 0.3387, 0.3221, 0.6715], ["O", 0.6271, 0.4328, 0.7133]]}, "structure_after_r2scan": {"lattice_angstrom": [[9.567, 5.524, 0.0], [-9.567, 5.524, 0.0], [0.0, 0.0, 45.513]], "sites_fractional": [["Ga", 0.0114, 0.5065, 0.6177], ["Ga", 0.168, 0.8391, 0.6157], ["Ga", 0.9963, 0.0026, 0.6146], ["Ga", 0.1737, 0.3375, 0.6165], ["Ga", 0.3379, 0.6764, 0.6163], ["Ga", 0.334, 0.1698, 0.6151], ["Ga", 0.5038, 0.5043, 0.6176], ["Ga", 0.6664, 0.8372, 0.6129], ["Ga", 0.5087, 0.008, 0.6164], ["Ga", 0.6679, 0.3391, 0.6177], ["Ga", 0.8337, 0.668, 0.6162], ["Ga", 0.8358, 0.1767, 0.6176], ["N", 0.1704, 0.6738, 0.6021], ["N", 0.3385, 0.0044, 0.603], ["N", 0.1657, 0.1667, 0.6015], ["N", 0.3395, 0.5092, 0.6033], ["N", 0.5015, 0.8402, 0.601], ["N", 0.5008, 0.3377, 0.6023], ["N", 0.6671, 0.668, 0.6016], ["N", 0.8322, 0.0087, 0.6016], ["N", 0.6709, 0.1752, 0.6021], ["N", 0.8405, 0.5037, 0.6039], ["N", 0.9997, 0.8358, 0.6023], ["N", 0.0064, 0.3384, 0.6031], ["Ga", 0.1669, 0.6672, 0.5595], ["Ga", 0.3345, 0.0006, 0.5596], ["Ga", 0.1665, 0.1668, 0.5591], ["Ga", 0.3347, 0.5015, 0.56], ["Ga", 0.4996, 0.8342, 0.5588], ["Ga", 0.5006, 0.3343, 0.5596], ["Ga", 0.6661, 0.6658, 0.5591], ["Ga", 0.8333, 0.0021, 0.5591], ["Ga", 0.6675, 0.1678, 0.5597], ["Ga", 0.8345, 0.5001, 0.5603], ["Ga", 0.9997, 0.8333, 0.5593], ["Ga", 0.0006, 0.3337, 0.56], ["N", 0.0, 0.5, 0.5454], ["N", 0.1667, 0.8333, 0.5454], ["N", 0.0, 0.0, 0.5454], ["N", 0.1667, 0.3333, 0.5454], ["N", 0.3333, 0.6667, 0.5454], ["N", 0.3333, 0.1667, 0.5454], ["N", 0.5, 0.5, 0.5454], ["N", 0.6667, 0.8333, 0.5454], ["N", 0.5, 0.0, 0.5454], ["N", 0.6667, 0.3333, 0.5454], ["N", 0.8333, 0.6667, 0.5454], ["N", 0.8333, 0.1667, 0.5454], ["Ga", 0.0, 0.5, 0.5023], ["Ga", 0.1667, 0.8333, 0.5023], ["Ga", 0.0, 0.0, 0.5023], ["Ga", 0.1667, 0.3333, 0.5023], ["Ga", 0.3333, 0.6667, 0.5023], ["Ga", 0.3333, 0.1667, 0.5023], ["Ga", 0.5, 0.5, 0.5023], ["Ga", 0.6667, 0.8333, 0.5023], ["Ga", 0.5, 0.0, 0.5023], ["Ga", 0.6667, 0.3333, 0.5023], ["Ga", 0.8333, 0.6667, 0.5023], ["Ga", 0.8333, 0.1667, 0.5023], ["N", 0.1667, 0.6667, 0.4883], ["N", 0.3333, 1.0, 0.4883], ["N", 0.1667, 0.1667, 0.4883], ["N", 0.3333, 0.5, 0.4883], ["N", 0.5, 0.8333, 0.4883], ["N", 0.5, 0.3333, 0.4883], ["N", 0.6667, 0.6667, 0.4883], ["N", 0.8333, 1.0, 0.4883], ["N", 0.6667, 0.1667, 0.4883], ["N", 0.8333, 0.5, 0.4883], ["N", 0.0, 0.8333, 0.4883], ["N", 1.0, 0.3333, 0.4883], ["Ga", 0.1667, 0.6667, 0.4453], ["Ga", 0.3333, 1.0, 0.4453], ["Ga", 0.1667, 0.1667, 0.4453], ["Ga", 0.3333, 0.5, 0.4453], ["Ga", 0.5, 0.8333, 0.4453], ["Ga", 0.5, 0.3333, 0.4453], ["Ga", 0.6667, 0.6667, 0.4453], ["Ga", 0.8333, 1.0, 0.4453], ["Ga", 0.6667, 0.1667, 0.4453], ["Ga", 0.8333, 0.5, 0.4453], ["Ga", 0.0, 0.8333, 0.4453], ["Ga", 1.0, 0.3333, 0.4453], ["N", 0.0, 0.5, 0.4312], ["N", 0.1667, 0.8333, 0.4312], ["N", 0.0, 0.0, 0.4312], ["N", 0.1667, 0.3333, 0.4312], ["N", 0.3333, 0.6667, 0.4312], ["N", 0.3333, 0.1667, 0.4312], ["N", 0.5, 0.5, 0.4312], ["N", 0.6667, 0.8333, 0.4312], ["N", 0.5, 0.0, 0.4312], ["N", 0.6667, 0.3333, 0.4312], ["N", 0.8333, 0.6667, 0.4312], ["N", 0.8333, 0.1667, 0.4312], ["Ga", 0.0, 0.5, 0.3882], ["Ga", 0.1667, 0.8333, 0.3882], ["Ga", 0.0, 0.0, 0.3882], ["Ga", 0.1667, 0.3333, 0.3882], ["Ga", 0.3333, 0.6667, 0.3882], ["Ga", 0.3333, 0.1667, 0.3882], ["Ga", 0.5, 0.5, 0.3882], ["Ga", 0.6667, 0.8333, 0.3882], ["Ga", 0.5, 0.0, 0.3882], ["Ga", 0.6667, 0.3333, 0.3882], ["Ga", 0.8333, 0.6667, 0.3882], ["Ga", 0.8333, 0.1667, 0.3882], ["N", 0.1667, 0.6667, 0.3742], ["N", 0.3333, 1.0, 0.3742], ["N", 0.1667, 0.1667, 0.3742], ["N", 0.3333, 0.5, 0.3742], ["N", 0.5, 0.8333, 0.3742], ["N", 0.5, 0.3333, 0.3742], ["N", 0.6667, 0.6667, 0.3742], ["N", 0.8333, 1.0, 0.3742], ["N", 0.6667, 0.1667, 0.3742], ["N", 0.8333, 0.5, 0.3742], ["N", 0.0, 0.8333, 0.3742], ["N", 1.0, 0.3333, 0.3742], ["H", 0.3333, 1.0, 0.3517], ["H", 0.1667, 0.1667, 0.3517], ["H", 0.3333, 0.5, 0.3517], ["H", 0.5, 0.8333, 0.3517], ["H", 0.6667, 0.6667, 0.3517], ["H", 0.6667, 0.1667, 0.3517], ["H", 0.8333, 0.5, 0.3517], ["H", 0.0, 0.8333, 0.3517], ["H", 1.0, 0.3333, 0.3517], ["Ga", 0.9955, 0.4935, 0.0004], ["Ga", 0.1636, 0.8291, 0.9997], ["Ga", 0.0005, 0.0011, 0.0007], ["Ga", 0.1647, 0.3259, 0.0032], ["Ga", 0.3282, 0.6619, 0.9994], ["Ga", 0.332, 0.1608, 0.0005], ["Ga", 0.4972, 0.4917, 0.0015], ["Ga", 0.6648, 0.8252, 0.0019], ["Ga", 0.4967, 0.9947, 0.9993], ["Ga", 0.6667, 0.33, 0.997], ["Ga", 0.8288, 0.6643, 0.001], ["Ga", 0.8298, 0.1586, 0.9984], ["N", 0.1617, 0.6614, 0.014], ["N", 0.3317, 0.9943, 0.0141], ["N", 0.1683, 0.1626, 0.0157], ["N", 0.3323, 0.4975, 0.0143], ["N", 0.4963, 0.8277, 0.0135], ["N", 0.5009, 0.326, 0.0139], ["N", 0.6625, 0.6595, 0.0159], ["N", 0.8307, 0.9949, 0.0143], ["N", 0.6647, 0.1632, 0.0126], ["N", 0.8306, 0.4965, 0.013], ["N", 0.9974, 0.831, 0.014], ["N", 0.9948, 0.3262, 0.0144], ["Ga", 0.166, 0.6662, 0.0568], ["Ga", 0.3333, 0.9993, 0.0568], ["Ga", 0.1672, 0.1659, 0.0578], ["Ga", 0.3338, 0.5005, 0.0571], ["Ga", 0.4991, 0.8327, 0.0567], ["Ga", 0.5007, 0.3321, 0.0567], ["Ga", 0.6664, 0.6659, 0.0578], ["Ga", 0.8334, 0.0, 0.057], ["Ga", 0.6665, 0.1666, 0.056], ["Ga", 0.8325, 0.4991, 0.0565], ["Ga", 0.9999, 0.8333, 0.0568], ["Ga", 0.9985, 0.332, 0.0571], ["N", 0.0, 0.5, 0.0711], ["N", 0.1667, 0.8333, 0.0711], ["N", 0.0, 0.0, 0.0711], ["N", 0.1667, 0.3333, 0.0711], ["N", 0.3333, 0.6667, 0.0711], ["N", 0.3333, 0.1667, 0.0711], ["N", 0.5, 0.5, 0.0711], ["N", 0.6667, 0.8333, 0.0711], ["N", 0.5, 0.0, 0.0711], ["N", 0.6667, 0.3333, 0.0711], ["N", 0.8333, 0.6667, 0.0711], ["N", 0.8333, 0.1667, 0.0711], ["Ga", 0.0, 0.5, 0.1141], ["Ga", 0.1667, 0.8333, 0.1141], ["Ga", 0.0, 0.0, 0.1141], ["Ga", 0.1667, 0.3333, 0.1141], ["Ga", 0.3333, 0.6667, 0.1141], ["Ga", 0.3333, 0.1667, 0.1141], ["Ga", 0.5, 0.5, 0.1141], ["Ga", 0.6667, 0.8333, 0.1141], ["Ga", 0.5, 0.0, 0.1141], ["Ga", 0.6667, 0.3333, 0.1141], ["Ga", 0.8333, 0.6667, 0.1141], ["Ga", 0.8333, 0.1667, 0.1141], ["N", 0.1667, 0.6667, 0.1282], ["N", 0.3333, 1.0, 0.1282], ["N", 0.1667, 0.1667, 0.1282], ["N", 0.3333, 0.5, 0.1282], ["N", 0.5, 0.8333, 0.1282], ["N", 0.5, 0.3333, 0.1282], ["N", 0.6667, 0.6667, 0.1282], ["N", 0.8333, 1.0, 0.1282], ["N", 0.6667, 0.1667, 0.1282], ["N", 0.8333, 0.5, 0.1282], ["N", 0.0, 0.8333, 0.1282], ["N", 1.0, 0.3333, 0.1282], ["Ga", 0.1667, 0.6667, 0.1712], ["Ga", 0.3333, 1.0, 0.1712], ["Ga", 0.1667, 0.1667, 0.1712], ["Ga", 0.3333, 0.5, 0.1712], ["Ga", 0.5, 0.8333, 0.1712], ["Ga", 0.5, 0.3333, 0.1712], ["Ga", 0.6667, 0.6667, 0.1712], ["Ga", 0.8333, 1.0, 0.1712], ["Ga", 0.6667, 0.1667, 0.1712], ["Ga", 0.8333, 0.5, 0.1712], ["Ga", 0.0, 0.8333, 0.1712], ["Ga", 1.0, 0.3333, 0.1712], ["N", 0.0, 0.5, 0.1853], ["N", 0.1667, 0.8333, 0.1853], ["N", 0.0, 0.0, 0.1853], ["N", 0.1667, 0.3333, 0.1853], ["N", 0.3333, 0.6667, 0.1853], ["N", 0.3333, 0.1667, 0.1853], ["N", 0.5, 0.5, 0.1853], ["N", 0.6667, 0.8333, 0.1853], ["N", 0.5, 0.0, 0.1853], ["N", 0.6667, 0.3333, 0.1853], ["N", 0.8333, 0.6667, 0.1853], ["N", 0.8333, 0.1667, 0.1853], ["Ga", 0.0, 0.5, 0.2283], ["Ga", 0.1667, 0.8333, 0.2283], ["Ga", 0.0, 0.0, 0.2283], ["Ga", 0.1667, 0.3333, 0.2283], ["Ga", 0.3333, 0.6667, 0.2283], ["Ga", 0.3333, 0.1667, 0.2283], ["Ga", 0.5, 0.5, 0.2283], ["Ga", 0.6667, 0.8333, 0.2283], ["Ga", 0.5, 0.0, 0.2283], ["Ga", 0.6667, 0.3333, 0.2283], ["Ga", 0.8333, 0.6667, 0.2283], ["Ga", 0.8333, 0.1667, 0.2283], ["N", 0.1667, 0.6667, 0.2423], ["N", 0.3333, 1.0, 0.2423], ["N", 0.1667, 0.1667, 0.2423], ["N", 0.3333, 0.5, 0.2423], ["N", 0.5, 0.8333, 0.2423], ["N", 0.5, 0.3333, 0.2423], ["N", 0.6667, 0.6667, 0.2423], ["N", 0.8333, 1.0, 0.2423], ["N", 0.6667, 0.1667, 0.2423], ["N", 0.8333, 0.5, 0.2423], ["N", 0.0, 0.8333, 0.2423], ["N", 1.0, 0.3333, 0.2423], ["H", 0.3333, 1.0, 0.2647], ["H", 0.1667, 0.1667, 0.2647], ["H", 0.3333, 0.5, 0.2647], ["H", 0.5, 0.8333, 0.2647], ["H", 0.6667, 0.6667, 0.2647], ["H", 0.6667, 0.1667, 0.2647], ["H", 0.8333, 0.5, 0.2647], ["H", 0.0, 0.8333, 0.2647], ["H", 1.0, 0.3333, 0.2647], ["O", 0.3936, 0.7082, 0.8556], ["O", 0.0801, 0.1325, 0.7495], ["O", 0.7562, 0.6062, 0.8546], ["O", 0.0648, 0.1965, 0.9126], ["Al", 0.3176, 0.9066, 0.7278], ["Al", 0.5031, 0.2289, 0.8023], ["Al", 0.9008, 0.1579, 0.9255], ["O", 0.9581, 0.0041, 0.8629], ["Al", 0.2182, 0.9188, 0.7913], ["Al", 0.4808, 0.3679, 0.7388], ["Al", 0.7329, 0.5459, 0.8198], ["O", 0.5555, 0.4182, 0.8095], ["Al", 0.6661, 0.1939, 0.6747], ["Al", 0.5943, 0.1559, 0.7499], ["Al", 0.5568, 0.8433, 0.8408], ["O", 0.7337, 0.296, 0.8656], ["O", 0.3064, 0.0962, 0.8027], ["Al", 0.7811, 0.615, 0.891], ["O", 0.3597, 0.4846, 0.8702], ["O", 0.538, 0.8287, 0.7077], ["Al", 0.0836, 0.9816, 0.7382], ["O", 0.7968, 0.6657, 0.6558], ["O", 0.1119, 0.0271, 0.6998], ["Al", 0.9905, 0.0798, 0.6863], ["Al", 0.7599, 0.8198, 0.728], ["Al", 0.0461, 0.2266, 0.7798], ["In", 0.291, 0.8281, 0.8585], ["O", 0.7625, 0.3042, 0.7565], ["O", 0.1555, 0.3145, 0.9629], ["O", 0.9155, 0.8357, 0.7449], ["Al", 0.7545, 0.132, 0.8123], ["O", 0.2637, 0.8141, 0.812], ["O", 0.2041, 0.1948, 0.8629], ["Al", 0.142, 0.4535, 0.948], ["O", 0.1586, 0.8349, 0.9596], ["O", 0.3643, 0.0302, 0.701], ["Al", 0.109, 0.0207, 0.8798], ["O", 0.9866, 0.4554, 0.9594], ["O", 0.1704, 0.843, 0.657], ["O", 0.8885, 0.3003, 0.9105], ["Al", 0.9797, 0.3627, 0.6798], ["Al", 0.5034, 0.8199, 0.7446], ["O", 0.7668, 0.69, 0.7935], ["O", 0.8515, 0.5381, 0.9122], ["Al", 0.5051, 0.6427, 0.8834], ["Al", 0.7776, 0.4069, 0.7257], ["O", 0.0795, 0.1593, 0.8102], ["Al", 0.2916, 0.128, 0.8402], ["O", 0.9023, 0.4303, 0.7006], ["O", 0.8061, 0.1231, 0.9586], ["O", 0.1992, 0.4963, 0.912], ["O", 0.7016, 0.69, 0.701], ["O", 0.813, 0.6815, 0.9607], ["Al", 0.5641, 0.1581, 0.8686], ["O", 0.6172, 0.5882, 0.9078], ["O", 0.8345, 0.9518, 0.7014], ["O", 0.445, 0.4684, 0.7622], ["O", 0.3313, 0.3221, 0.7113], ["O", 0.6578, 0.3351, 0.6576], ["Al", 0.0765, 0.6502, 0.813], ["Al", 0.2377, 0.0074, 0.6777], ["Al", 0.456, 0.5065, 0.7995], ["O", 0.9473, 0.9749, 0.6538], ["Al", 0.3069, 0.6773, 0.9211], ["O", 0.541, 0.6793, 0.8137], ["O", 0.5011, 0.4715, 0.6593], ["O", 0.8733, 0.554, 0.7517], ["O", 0.5226, 0.4893, 0.9618], ["O", 0.3184, 0.3096, 0.9175], ["O", 0.1503, 0.3785, 0.7565], ["O", 0.0777, 0.5257, 0.6573], ["O", 0.2222, 0.7459, 0.7099], ["Al", 0.2348, 0.5398, 0.7759], ["O", 0.6157, 0.1555, 0.7991], ["O", 0.4703, 0.2038, 0.844], ["Al", 0.1694, 0.289, 0.7275], ["O", 0.9038, 0.2498, 0.7898], ["O", 0.6657, 0.8327, 0.7574], ["O", 0.2011, 0.332, 0.6555], ["O", 0.1577, 0.0147, 0.9158], ["O", 0.8773, 0.8006, 0.9009], ["Al", 0.7878, 0.8183, 0.6716], ["In", 0.6139, 0.9285, 0.9361], ["Al", 0.5215, 0.8538, 0.6719], ["O", 0.4909, 0.1524, 0.9055], ["Al", 0.8095, 0.8976, 0.8827], ["O", 0.0405, 0.253, 0.6993], ["O", 0.6487, 0.7933, 0.9617], ["O", 0.6494, 0.7939, 0.8665], ["Al", 0.1932, 0.701, 0.6739], ["O", 0.6904, 0.9438, 0.8125], ["O", 0.857, 0.1657, 0.8455], ["Al", 0.6465, 0.6455, 0.9456], ["O", 0.5248, 0.9822, 0.8574], ["O", 0.8691, 0.5113, 0.8101], ["O", 0.0403, 0.7807, 0.7953], ["In", 0.3283, 0.9857, 0.9311], ["O", 0.2001, 0.9611, 0.858], ["O", 0.205, 0.9366, 0.7522], ["Al", 0.8425, 0.4064, 0.9334], ["O", 0.4763, 0.9667, 0.7495], ["Al", 0.8934, 0.3064, 0.8701], ["Al", 0.0278, 0.1744, 0.8448], ["In", 0.9918, 0.8384, 0.9399], ["O", 0.5579, 0.0218, 0.6567], ["O", 0.8407, 0.2226, 0.6582], ["O", 0.4814, 0.7306, 0.9146], ["Al", 0.9016, 0.7027, 0.77], ["O", 0.3282, 0.1607, 0.9598], ["O", 0.4776, 0.9691, 0.9586], ["O", 0.3639, 0.685, 0.7605], ["O", 0.4936, 0.239, 0.76], ["O", 0.0247, 0.026, 0.9608], ["Al", 0.2471, 0.53, 0.8463], ["O", 0.6479, 0.8233, 0.6532], ["O", 0.6499, 0.1964, 0.7118], ["In", 0.5015, 0.324, 0.9314], ["O", 0.6836, 0.3391, 0.9555], ["O", 0.2823, 0.4831, 0.8097], ["O", 0.3131, 0.1631, 0.6559], ["Al", 0.6616, 0.532, 0.6808], ["O", 0.1262, 0.6009, 0.8464], ["O", 0.2775, 0.6253, 0.9599], ["O", 0.3537, 0.7326, 0.6559], ["O", 0.2766, 0.8052, 0.9058], ["O", 0.7801, 0.0015, 0.9077], ["O", 0.0881, 0.35, 0.8626], ["Al", 0.6862, 0.7957, 0.7944], ["Al", 0.8969, 0.4242, 0.7792], ["Al", 0.2196, 0.3467, 0.8911], ["O", 0.082, 0.5423, 0.7846], ["Al", 0.1774, 0.1736, 0.94], ["Al", 0.3398, 0.3256, 0.6719], ["O", 0.6298, 0.4325, 0.714]]}, "definitions": "The barrier for holes is the channel's valence edge less the insulator's, and that for electrons is the insulator's conduction edge less the channel's. By our own rule, the glass's valence edge passes over one filled level for every 20 anions, which in oxides usually puts it 0.2 to 0.7 eV under the highest, and with nitrogen can put it further. Its conduction edge passes over up to as many empty levels that are spread over fewer than ten atoms.", "run_times": ["r²SCAN and HSE06 on the channel's crystal (4 atoms): 11 s on 16 vCPUs (Intel Xeon).", "melt, quench and vibrations of the glass with PET-MAD, 6 runs (125 atoms): 2,133 to 3,824 s each on 4 vCPUs (AMD EPYC, Intel Xeon).", "r²SCAN relaxation of the glass in the DFT code, 6 runs (125 atoms): 81 to 755 s each on 16 vCPUs (AMD EPYC, Intel Xeon).", "levels of the glass in the DFT code, once with HSE06 and twice with dielectric-dependent PBE0, 6 runs (125 atoms): 150 to 313 s each on 16 vCPUs (AMD EPYC, Intel Xeon).", "melt and quench of the insulator on the channel with PET-MAD, 10 runs (302 atoms): 1,565 to 1,977 s each on 16 vCPUs (AMD EPYC).", "r²SCAN relaxation of the stack in the DFT code, 10 runs (392 atoms): 258 to 489 s each on 16 vCPUs (AMD EPYC, Intel Xeon)."]}